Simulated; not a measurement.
{"formula": "Dy2Ru2O7", "space_group": "Fd-3m", "property": "dielectric response", "method": {"name": "PBEsol+U (U = 3.5 eV on Ru) perturbation theory, at 0 K, in its magnetic order and averaged over that order's domains", "program": "our DFT code", "known_error": "In our tests of PBEsol on magnetic insulators, nearly all with a U, the electronic permittivity was typically 17% above the measured one (17 crystals, whose mean errors ran from 5 to 40%), and the static one typically 15% off, mostly too high, and at worst by about 43% (19, many measured at room temperature), but no tested crystal had a moment on a 4d or 5d metal."}, "notes": ["The indices and the reflectance, at normal incidence, hold well below the gap and above the vibrations, and the polarisability is by Clausius and Mossotti's relation.", "Tensors have x along a and y in the plane of a and b, and a Born tensor is that of the atom at its site's listed position, with a row for each direction of the field. An element's sites are numbered in the structure's order.", "The listed frequencies are harmonic, at Γ and transverse, with each degenerate set given once. Stability away from Γ wasn't calculated.", "The remaining notes are on the crystal's structure and ground state.", "Dy is calculated as trivalent, with its 4f electrons held in the core, so their moment and levels are left out. Its PAW file is pslibrary's, regenerated with an added f projector that was set by agreement with VASP.", "r²SCAN can choose the wrong magnetic order, or give one to a crystal that really has none."], "caution": "Some of these results are doubtful; see the notes after them.", "values": {"static_permittivity": 20.0, "electronic_permittivity": 7.23, "ionic_permittivity": 12.7, "refractive_index": 2.69, "principal_refractive_indices": [2.689, 2.689, 2.689], "birefringence": 0.0, "reflectance_below_the_gap": 0.21, "electronic_polarisability_Å3_per_formula_unit": 20.8, "static_permittivity_tensor": [[20.0, 0, 0], [0, 20.0, 0], [0, 0, 20.0]], "electronic_permittivity_tensor": [[7.23, 0, 0], [0, 7.23, 0], [0, 0, 7.23]], "born_charges_e": [{"site": "Dy", "mean": 3.99, "tensor": [[3.99, 0.05, 0.05], [0.05, 3.99, 0.05], [0.05, 0.05, 3.99]]}, {"site": "Ru", "mean": 4.76, "tensor": [[4.76, -0.69, -0.69], [-0.69, 4.76, -0.69], [-0.69, -0.69, 4.76]]}, {"site": "O1", "mean": -2.71}, {"site": "O2", "mean": -2.47, "tensor": [[-1.79, 0, 0], [0, -2.81, -1.2], [0, -1.2, -2.81]]}], "infrared_active_frequencies_cm-1": [116, 140, 249, 315, 409, 492, 575], "permittivity_that_each_adds": [5.91, 0.22, 0.39, 0.88, 2.65, 0.64, 2.06], "other_optical_frequencies_cm-1": [63, 94, 190, 230, 244, 260, 303, 329, 342, 380, 419, 449, 494, 508, 569, 578, 633, 715], "highest_polar_longitudinal_frequency_cm-1": 690}, "structure": {"origin_choice": 2, "cell": {"a": 10.139}, "sites": [["Dy", "16c", 0, 0, 0], ["Ru", "16d", 0.5, 0.5, 0.5], ["O", "8a", 0.125, 0.125, 0.125], ["O", "48f", 0.4134, 0.125, 0.125]], "relaxed_in": "r²SCAN", "starting_structure": "a calculated one from the Materials Project"}, "ground_state": {"method": "r²SCAN", "program": "our DFT code", "energy_above_hull_meV_per_atom": 0, "magnetic_order_without_4f_moments": "antiferromagnetic", "kind_of_order_is_decided_in_this_method": false}, "notes_on_the_results": {"notes": ["In r²SCAN the gap is under 0.3 eV, so the crystal was relaxed again in PBEsol+U, with a U of 3.5 eV on Ru. These results are for that crystal, and the structure that is given is the one from which it began. The new cell is 1.0% smaller, and its gap on the k-mesh is 1.26 eV.", "The least direct gap is only 1.41 eV in PBEsol+U, whose gaps are usually too narrow, so the electronic permittivity and the figures that grow with it may be too large. In our tests r²SCAN's ε∞ was 7% above measurement in GaAs, but 29% in Cu₂O, whose band edge has d states.", "Of the 12.7 that the ions add to the mean permittivity, 5.91 comes from the vibration at 116 cm⁻¹ (kinetic energy 46% Dy, 42% Ru and 12% O), 2.65 from that at 409 cm⁻¹ (85% O) and 2.06 from that at 575 cm⁻¹ (89% O and 10% Ru). The polar vibrations' mean frequency, weighted by what each adds and taken over inverse squares, is 161 cm⁻¹.", "The lowest optical vibration's kinetic energy is 99% Dy, and the highest one's 100% O.", "With so narrow a gap the electronic permittivity can be far off.", "The structure's symmetry forbids piezoelectricity.", "The remaining notes are on the crystal's structure and ground state.", "The magnetic order is undecided, since the states that were compared may fill their orbitals differently.", "In its magnetic order, a distortion shifts atoms by up to 0.02 Å, which is averaged out in the structure that is given.", "Without a U, the gap in r²SCAN of a compound with moments on an open d shell can be several times too narrow.", "The ground state leaves out spin–orbit coupling, which is strong on Ru, and can change or remove the moments, and with them the order and any gap."]}, "run_times": {"this_property": ["Our DFT code, PBEsol+U single point, 2 runs (44 atoms, 36 k-points, spin-polarised): 67 to 94 s each on 4 vCPUs.", "Our DFT code, PBEsol+U single point (44 atoms, 72 k-points, spin-polarised): 53 s on 16 vCPUs (AMD EPYC).", "Our DFT code, PBEsol+U search for the lowest filling of the orbitals (44 atoms, 4 k-points, spin-polarised, light settings): 2.8 min on 4 vCPUs (Intel Xeon).", "Our DFT code, PBEsol+U relaxation (44 atoms, 36 k-points, spin-polarised, 6 steps): 2.7 min on 16 vCPUs (Intel Xeon).", "Our DFT code, PBEsol+U single point with band energies, 2 runs (44 atoms, 72 k-points, spin-polarised): 32 s (bands at 6 k-points) and 66 s (bands at 29 k-points) on 16 vCPUs (AMD EPYC).", "Our DFT code, PBEsol+U DFPT Γ-point phonons, permittivity and Born charges with their ground state (44 atoms, 75 k-points, 144-point k-mesh for the field's response in a reduced basis, spin-polarised): 1.9 h on 32 vCPUs (Intel Xeon).", "Together these used 63 vCPU-hours."]}}